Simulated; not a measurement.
{"formula": "RbCrMo2O8", "space_group": "P-3m1", "property": "altermagnetism and spin splitting", "method": {"name": "r²SCAN+U (U = 1 eV on Cr and 2.7 eV on Mo)", "program": "dft", "known_error": "Its classing of a given order agreed with a second analysis for all 137 antiferromagnets in our tests, so it is as sure as the calculated order and structure."}, "notes": ["These values belong to the calculated collinear order, which may well not be the real one, and another order would have others.", "The remaining notes are on the crystal's structure and ground state.", "In our tests on oxides, the gap in r²SCAN with a U missed measured ones by 0.5 eV on average, and was about as often too wide as too narrow.", "r²SCAN+U can choose the wrong magnetic order, or give one to a crystal that really has none."], "values": {"is_altermagnet": false, "largest_spin_moment_within_a_sphere_μB": 2.37}, "structure": {"cell": {"a": 5.664, "c": 7.447}, "sites": [["Rb", "1a", 0, 0, 0], ["Cr", "1b", 0, 0, 0.5], ["Mo", "2d", "1/3", "2/3", 0.2709], ["O", "2d", "1/3", "2/3", 0.0395], ["O", "6i", 0.161, 0.839, 0.3447]], "relaxed_in": "r²SCAN+U (U = 1 eV on Cr and 2.7 eV on Mo)", "starting_structure": "a calculated one from the Open Quantum Materials Database"}, "ground_state": {"method": "r²SCAN+U", "program": "dft", "energy_above_hull_meV_per_atom": 0, "magnetic_order": "antiferromagnetic"}, "notes_on_the_results": {"notes": ["In the calculated order, spins are opposed in 2/3 of the Cr–Cr pairs at 5.66 Å and in all at 7.45 Å. The real crystal's pattern can be another.", "It isn't an altermagnet, since a translation takes one spin's atoms to the other's, which makes the two spins' bands the same at every k-point. None of the orders that were searched is one."]}}